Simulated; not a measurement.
{"formula": "BaPd2Zn", "space_group": "R-3m", "property": "relaxed structure and formation energy", "method": {"name": "r²SCAN", "program": "dft", "known_error": "On alloys and other crystals with few anions or none in our tests, it missed measured formation enthalpies by 0.05 eV per atom and volumes by 1.5% on average. Its competing phases and elements may have used any of our builds. Put on one zero, their energies agreed within 0.13 meV per atom in nine of ten, but about one magnetic run in fifty ended in another state."}, "notes": ["A learned potential took the relaxation's first steps, and DFT finished it. No distortion of lower symmetry was looked for, except any that an order of spins or orbitals brings, so the crystal may be unstable against one.", "The hull is built from a list of measured and predicted phases of these elements, in the same method. Most of those were relaxed by a learned potential and then loosely by DFT, which in a few left the potential's cell as it was.", "In our tests the cohesive energies of 22 transition metals missed by 0.4 eV per atom on average, and a compound carries its elements' errors in proportion.", "The states at the Fermi level are averaged over about 0.1 eV.", "The formation energy is relative to bcc Ba, fcc Pd (ferromagnetic in r²SCAN, unlike the real metal; the moments lower that metal by about 10 meV per Pd atom) and hcp Zn.", "Our list of phases has no other structure of this formula, so none was compared."], "values": {"formation_energy_eV_per_atom": -0.602, "energy_above_hull_meV_per_atom": 38, "cohesive_energy_eV_per_atom": 3.53, "band_gap_eV": 0.0, "states_at_fermi_level_per_eV_per_atom": 0.37, "unenhanced_sommerfeld_coefficient_mJ_per_K2_per_mol_of_atoms": 0.87, "density_g_per_cm3": 7.37, "volume_Å3_per_atom": 23.4, "magnetic_order": "none", "dimensions_of_bonding": 3, "is_polar": false, "nearest_neighbours_Å": {"Pd–Zn": 2.61, "Ba–Pd": 3.21}, "neighbours": {"Ba": "8 Pd (2 at 3.21 and 6 at 3.42 Å) and 6 Zn at 3.75 Å", "Pd": "3 Zn at 2.61 Å, 3 Pd at 2.74 Å and 4 Ba (1 at 3.21 and 3 at 3.42 Å)", "Zn": "6 Pd at 2.61 Å and 6 Ba at 3.75 Å [icosahedron]"}, "lowest_mixture_of_other_formulas": [{"formula": "BaPd3Zn2", "space_group": "P6/mmm", "share_of_atoms": 0.75, "formation_energy_eV_per_atom": -0.656, "structure_is_from": "Alexandria"}, {"formula": "BaPd", "space_group": "P6_3/mmc", "share_of_atoms": 0.25, "formation_energy_eV_per_atom": -0.589, "structure_is_from": "the Materials Project"}], "energy_above_that_mixture_meV_per_atom": 38}, "structure": {"cell": {"a": 4.447, "c": 16.392}, "sites": [["Ba", "3a", 0, 0, 0], ["Pd", "6c", 0, 0, 0.1956], ["Zn", "3b", 0, 0, 0.5]], "relaxed_in": "r²SCAN", "before_relaxation": {"source": "a calculated one from the Open Quantum Materials Database", "space_group": "R-3m", "cell": {"a": 4.497, "c": 16.548}, "sites": [["Ba", "3a", 0, 0, 0], ["Pd", "6c", 0, 0, 0.1966], ["Zn", "3b", 0, 0, 0.5]]}}, "notes_on_the_results": {"notes": ["The relaxed crystal is itself among the listed phases, one from OQMD.", "No lower state came from starting with parallel spins."]}, "run_times": {"relaxation_and_ground_state": ["The learned potential PET-MAD, first guess at the structure, which DFT may not use (4 atoms): 14 s on 4 vCPUs (AMD EPYC).", "r²SCAN single point, 4 runs (4 atoms): from 8 s (108 k-points, spin-polarised) to 10 s (320 k-points, spin-polarised, light settings) on 4 vCPUs, summing to 35 s.", "r²SCAN relaxation (4 atoms, 500 k-points, 6 steps): 17 s on 4 vCPUs (AMD EPYC).", "r²SCAN relaxation (4 atoms, 2,560 k-points, 6 steps): 20 s on 16 vCPUs (AMD EPYC).", "r²SCAN single point with band energies (4 atoms, 675 k-points, bands at 264 k-points): 21 s on 4 vCPUs (AMD EPYC).", "Together these used 11 vCPU-minutes."]}}